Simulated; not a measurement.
{"formula": "C10H7Cu3I2N2S", "space_group": "C2/m", "property": "Bader charges", "method": {"name": "r²SCAN+rVV10, with Bader's analysis of the density", "program": "our DFT code", "known_error": "In our tests on over 100 crystals, our DFT code's and VASP's mean charges of an element differed by 0.01 e in the median, and by about 0.3 e at most, in perchlorates, where our DFT code's match a calculation with all the electrons."}, "notes": ["Sites are numbered by element in the order of the structure's list, and are given only where an element's atoms differ by 0.05 e or more.", "A Bader charge is not an oxidation state: in a salt it's usually smaller, and in an alloy it also counts how the atoms share the space.", "Our own script averages the atoms' charges, and gives any maximum of the density on a bond between two like atoms of a non-metal or metalloid to those atoms.", "The values leave out spin–orbit coupling.", "The remaining notes are on the crystal's structure and ground state.", "r²SCAN binds monovalent Cu in halides too weakly against divalent Cu and the metal, by 0.3 to 0.5 eV for each Cu atom in our tests against measurement. So it makes the real CuCl, CuBr and CuI unstable, and halides with less Cu too stable.", "r²SCAN+rVV10 puts Cu's and Ag's filled d levels too high, so such a compound's gap is typically 0.6 to 1.1 eV too narrow, and can close."], "structure": {"cell": {"a": 12.186, "b": 9.371, "c": 11.899, "beta": 106.03}, "sites": [["Cu", "4i", 0.044, 0, 0.9129], ["Cu", "8j", 0.1852, 0.1977, 0.9002], ["C", "4i", 0.2983, 0, 0.1282], ["C", "4i", 0.3387, 0, 0.366], ["C", "4i", 0.3579, 0, 0.4935], ["C", "4i", 0.3973, 0, 0.7376], ["C", "8j", 0.1122, 0.3719, 0.3232], ["C", "8j", 0.1315, 0.3716, 0.4437], ["C", "8j", 0.1691, 0.3747, 0.6989], ["N", "8j", 0.1887, 0.3736, 0.8152], ["H", "4i", 0.4132, 0, 0.8318], ["H", "8j", 0.1024, 0.2713, 0.2765], ["H", "8j", 0.1366, 0.2695, 0.4876], ["H", "8j", 0.1584, 0.2701, 0.6586], ["S", "4i", 0.2686, 0, 0.9773], ["I", "4g", 0, 0.2387, 0], ["I", "4i", 0.0434, 0, 0.6973]], "relaxed_in": "r²SCAN+rVV10", "starting_structure": "a measured one from the Crystallography Open Database"}, "values": {"mean_charges_e": {"Cu": 0.46, "C": 0.18, "N": -1.31, "H": 0.07, "S": -0.21, "I": -0.43}, "charges_of_unlike_sites_e": {"Cu1": 0.34, "Cu2": 0.52, "C1": 0.92, "C2": 0.04, "C3": 0.0, "C4": -0.05, "C5": -0.04, "C6": -0.05, "C7": 0.54, "H1": 0.06, "H2": 0.06, "H3": 0.05, "H4": 0.11, "I1": -0.37, "I2": -0.5}, "mean_basin_volumes_Å3": {"Cu": 14.3, "C": 10.4, "N": 13.0, "H": 6.2, "S": 19.7, "I": 44.3}}, "ground_state": {"method": "r²SCAN+rVV10", "program": "our DFT code", "energy_above_hull_meV_per_atom": 227, "magnetic_order": "none"}, "run_times": {"this_property": ["Our DFT code, r²SCAN+rVV10 single point with Bader charges (50 atoms, 64 k-points): 48 s on 16 vCPUs (AMD EPYC)."]}}